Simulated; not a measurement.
{"material": "Bi(0001) on TiSi(001) (FeB structure)", "family": "metal films on silicides and a germanide", "design": {"metal": "Bi(0001)", "substrate": "TiSi(001)"}, "interface": "Bi(0001) on TiSi(001) (FeB structure)", "metal_structure": "α-arsenic", "model": "A clean film on a clean face, at 0 K. It is strained to a common cell with at least six of its atoms to a layer, and never to a smaller one or a multiple of that, even where the two lattices match, so it usually meets the face at many different sites. The work of adhesion is the work to part them, or twice the metal's surface energy if that is less. The contact angle follows from it by the Young–Dupré equation.", "method": "r²SCAN+rVV10 with PAW at 450 eV, in the DFT code. The learned potential PET-MAD searched for the face's reconstruction and the film's placing, and DFT relaxed the lowest that it found, with the ceramic's lower half held and the film's outer layers rigid. There is no dipole correction. Each material's crystal and surface energy, and an insulator's band edges, were calculated once beforehand, and aren't among this design's timed runs.", "check_against_measurements": {"summary": "No measurement of wetting was found for these crystals, so the values are unchecked. On insulating oxides and halides, the same method's changes were 0.73 J/m² off, against 0.84 for predicting none.", "properties": {}}, "warnings": ["To fit the cell, the film is strained by over 7% in one direction, far more than a thick film would hold. The work to part is that strained film's, while the metal's surface energy, which sets the contact angle and caps the work of adhesion, is the unstrained one.", "There is no spin–orbit coupling, which weakens the bonds of metallic bismuth, and lowers the conduction edge of a compound of lead or bismuth."], "work_of_adhesion_J_per_m2": 0.62, "work_to_part_J_per_m2": 0.98, "work_to_part_before_sides_relax_J_per_m2": 1.35, "work_to_part_by_PET_MAD_J_per_m2": 0.66, "given_back_as_sides_relax_J_per_m2": {"film": 0.29, "ceramic": 0.07}, "contact_angle_degrees": 0, "metal_surface_energy_J_per_m2": 0.31, "ceramic_surface_energy_mean_of_both_faces_J_per_m2": 2.23, "first_layer_above_highest_ceramic_atom_angstrom": 2.15, "first_layer_to_nearest_ceramic_atom": {"Bi–Ti": {"least_angstrom": 2.86, "mean_angstrom": 2.96, "film_atoms": 7, "film_atoms_near_the_least": 7, "near_means_within_angstrom": 0.35}, "Bi–Si": {"least_angstrom": 2.79, "mean_angstrom": 3.29, "film_atoms": 7, "film_atoms_near_the_least": 2, "near_means_within_angstrom": 0.35}}, "in_the_top_angstrom_of_a_cell_of_the_bare_face": "2 Si and 1 Ti", "area_angstrom2": 117.7, "film_principal_strains": [0.055, -0.0993], "angle_as_laid_between_film_shortest_in_plane_bond_and_face_shortest_repeat_degrees": 27.1, "k_mesh": [4, 2, 1], "crystals": ["TiSi is indexed in Pnma, with a = 6.490 Å, b = 3.627 Å, c = 4.982 Å, as DFT relaxed it. It started from the Materials Project's entry mp-7092, which PET-MAD relaxed first.", "Bi is indexed in R-3m, with a = 4.521 Å, c = 12.034 Å, as DFT relaxed it. It started from the Crystallography Open Database's entry 9009658, which PET-MAD relaxed first."], "structure_relaxed_by_PET_MAD": {"cell_angstrom": [[-6.49, 3.627, 0.0], [-6.49, -14.51, 0.0], [0.0, 0.0, 32.001]], "elements": ["Ti", "Ti", "Ti", "Ti", "Ti", "Si", "Si", "Si", "Si", "Si", "Si", "Si", "Si", "Si", "Si", "Ti", "Ti", "Ti", "Ti", "Ti", "Ti", "Ti", "Ti", "Ti", "Ti", "Si", "Si", "Si", "Si", "Si", "Si", "Si", "Si", "Si", "Si", "Ti", "Ti", "Ti", "Ti", "Ti", "Ti", "Ti", "Ti", "Ti", "Ti", "Si", "Si", "Si", "Si", "Si", "Si", "Si", "Si", "Si", "Si", "Ti", "Ti", "Ti", "Ti", "Ti", "Ti", "Ti", "Ti", "Ti", "Ti", "Si", "Si", "Si", "Si", "Si", "Si", "Si", "Si", "Si", "Si", "Ti", "Ti", "Ti", "Ti", "Ti", "Bi", "Bi", "Bi", "Bi", "Bi", "Bi", "Bi", "Bi", "Bi", "Bi", "Bi", "Bi", "Bi", "Bi", "Bi", "Bi", "Bi", "Bi", "Bi", "Bi", "Bi", "Bi", "Bi", "Bi", "Bi", "Bi", "Bi", "Bi", "Bi", "Bi", "Bi", "Bi", "Bi", "Bi", "Bi", "Bi", "Bi", "Bi", "Bi", "Bi", "Bi", "Bi"], "positions_angstrom": [[-11.623, -9.974, 5.613], [-5.133, -9.974, 5.613], [-5.133, -6.347, 5.613], [-5.133, 0.908, 5.613], [-5.133, -2.719, 5.613], [-9.939, -8.161, 5.5], [-9.939, -4.533, 5.5], [-3.449, -4.533, 5.5], [-9.939, -11.788, 5.5], [-3.449, -0.906, 5.5], [-6.763, -8.161, 6.439], [-6.763, -4.533, 6.439], [-6.763, -0.906, 6.439], [-6.763, -11.788, 6.439], [-6.763, 2.721, 6.439], [-8.629, -9.974, 6.701], [-8.629, -6.347, 6.701], [-8.629, -2.72, 6.701], [-2.139, 0.908, 6.701], [-2.139, -2.72, 6.701], [-10.895, -8.161, 7.97], [-4.405, -8.161, 7.97], [-4.405, -4.534, 7.97], [-10.895, -11.789, 7.97], [-4.405, -0.906, 7.97], [-6.224, -13.602, 8.013], [-6.224, -9.975, 8.013], [-6.224, -6.348, 8.013], [-6.224, 0.907, 8.013], [-6.224, -2.72, 8.013], [-9.45, -9.975, 9.078], [-9.45, -6.348, 9.078], [-2.959, -6.348, 9.078], [-2.959, 0.907, 9.078], [-2.959, -2.72, 9.078], [-7.632, -8.162, 9.159], [-7.632, -4.534, 9.159], [-7.632, -0.907, 9.159], [-7.632, -11.789, 9.159], [-1.141, -0.907, 9.159], [-11.84, -9.969, 10.464], [-5.35, -9.983, 10.455], [-5.345, -6.341, 10.455], [-5.34, 0.911, 10.444], [-5.346, -2.727, 10.458], [-10.021, -8.16, 10.528], [-10.027, -4.536, 10.525], [-3.528, -4.536, 10.528], [-10.025, -11.785, 10.528], [-3.53, -0.908, 10.501], [-6.763, -8.157, 11.592], [-6.76, -4.539, 11.632], [-6.755, -0.901, 11.587], [-6.772, -11.792, 11.627], [-6.758, 2.723, 11.608], [-8.574, -9.975, 11.638], [-8.575, -6.345, 11.648], [-8.557, -2.73, 11.615], [-2.079, 0.904, 11.611], [-2.074, -2.722, 11.627], [-10.839, -8.168, 12.943], [-4.335, -8.166, 12.937], [-4.338, -4.506, 12.948], [-10.822, -11.766, 12.955], [-4.341, -0.928, 12.89], [-6.192, -13.605, 13.137], [-6.184, -9.972, 13.091], [-6.155, -6.356, 13.126], [-6.132, 0.914, 13.102], [-6.188, -2.709, 13.115], [-9.462, -9.937, 14.112], [-9.479, -6.386, 14.107], [-2.905, -6.299, 14.041], [-2.999, 0.859, 14.029], [-2.997, -2.707, 14.089], [-7.712, -8.172, 14.066], [-7.688, -4.568, 14.193], [-7.7, -0.837, 14.051], [-7.749, -11.802, 14.18], [-1.272, -0.945, 14.09], [-10.378, -4.335, 16.072], [-11.435, -0.803, 15.874], [-11.879, -7.73, 15.961], [-14.331, -4.32, 16.918], [-15.032, -11.622, 16.866], [-17.241, -8.174, 16.087], [-13.41, -15.395, 16.823], [-12.122, -5.783, 18.418], [-14.16, -1.281, 17.437], [-14.554, -8.656, 17.468], [-10.368, -9.369, 18.054], [-17.442, -13.205, 18.108], [-12.827, -12.924, 18.459], [-9.519, -1.851, 18.189], [-11.295, -2.937, 20.877], [-6.659, -2.937, 20.877], [-14.077, -6.565, 20.877], [-9.441, -6.565, 20.877], [-16.858, -10.192, 20.877], [-12.222, -10.192, 20.877], [-15.004, -13.82, 20.877], [-9.132, -4.146, 22.49], [-10.986, -0.519, 22.49], [-11.913, -7.774, 22.49], [-13.768, -4.146, 22.49], [-14.695, -11.401, 22.49], [-16.549, -7.774, 22.49], [-12.84, -15.029, 22.49], [-11.604, -5.356, 24.888], [-13.458, -1.728, 24.888], [-14.386, -8.983, 24.888], [-9.75, -8.983, 24.888], [-17.167, -12.61, 24.888], [-12.531, -12.61, 24.888], [-8.822, -1.728, 24.888], [-11.295, -2.937, 26.501], [-6.659, -2.937, 26.501], [-14.077, -6.565, 26.501], [-9.441, -6.565, 26.501], [-16.858, -10.192, 26.501], [-12.222, -10.192, 26.501], [-15.004, -13.82, 26.501]]}, "structure_relaxed_by_DFT": {"cell_angstrom": [[-6.49, 3.627, 0.0], [-6.49, -14.51, 0.0], [0.0, 0.0, 32.001]], "elements": ["Ti", "Ti", "Ti", "Ti", "Ti", "Si", "Si", "Si", "Si", "Si", "Si", "Si", "Si", "Si", "Si", "Ti", "Ti", "Ti", "Ti", "Ti", "Ti", "Ti", "Ti", "Ti", "Ti", "Si", "Si", "Si", "Si", "Si", "Si", "Si", "Si", "Si", "Si", "Ti", "Ti", "Ti", "Ti", "Ti", "Ti", "Ti", "Ti", "Ti", "Ti", "Si", "Si", "Si", "Si", "Si", "Si", "Si", "Si", "Si", "Si", "Ti", "Ti", "Ti", "Ti", "Ti", "Ti", "Ti", "Ti", "Ti", "Ti", "Si", "Si", "Si", "Si", "Si", "Si", "Si", "Si", "Si", "Si", "Ti", "Ti", "Ti", "Ti", "Ti", "Bi", "Bi", "Bi", "Bi", "Bi", "Bi", "Bi", "Bi", "Bi", "Bi", "Bi", "Bi", "Bi", "Bi", "Bi", "Bi", "Bi", "Bi", "Bi", "Bi", "Bi", "Bi", "Bi", "Bi", "Bi", "Bi", "Bi", "Bi", "Bi", "Bi", "Bi", "Bi", "Bi", "Bi", "Bi", "Bi", "Bi", "Bi", "Bi", "Bi", "Bi", "Bi"], "positions_angstrom": [[-11.623, -9.974, 5.613], [-5.133, -9.974, 5.613], [-5.133, -6.347, 5.613], [-5.133, 0.908, 5.613], [-5.133, -2.719, 5.613], [-9.939, -8.161, 5.5], [-9.939, -4.533, 5.5], [-3.449, -4.533, 5.5], [-9.939, -11.788, 5.5], [-3.449, -0.906, 5.5], [-6.763, -8.161, 6.439], [-6.763, -4.533, 6.439], [-6.763, -0.906, 6.439], [-6.763, -11.788, 6.439], [-6.763, 2.721, 6.439], [-8.629, -9.974, 6.701], [-8.629, -6.347, 6.701], [-8.629, -2.72, 6.701], [-2.139, 0.908, 6.701], [-2.139, -2.72, 6.701], [-10.895, -8.161, 7.97], [-4.405, -8.161, 7.97], [-4.405, -4.534, 7.97], [-10.895, -11.789, 7.97], [-4.405, -0.906, 7.97], [-6.224, -13.602, 8.013], [-6.224, -9.975, 8.013], [-6.224, -6.348, 8.013], [-6.224, 0.907, 8.013], [-6.224, -2.72, 8.013], [-9.45, -9.975, 9.078], [-9.45, -6.348, 9.078], [-2.959, -6.348, 9.078], [-2.959, 0.907, 9.078], [-2.959, -2.72, 9.078], [-7.632, -8.162, 9.159], [-7.632, -4.534, 9.159], [-7.632, -0.907, 9.159], [-7.632, -11.789, 9.159], [-1.141, -0.907, 9.159], [-11.84, -9.968, 10.473], [-5.355, -9.985, 10.464], [-5.355, -6.337, 10.464], [-5.345, 0.909, 10.47], [-5.352, -2.711, 10.477], [-10.014, -8.161, 10.526], [-10.027, -4.536, 10.525], [-3.536, -4.528, 10.54], [-10.021, -11.786, 10.543], [-3.522, -0.904, 10.504], [-6.763, -8.152, 11.593], [-6.769, -4.528, 11.637], [-6.764, -0.892, 11.592], [-6.774, -11.798, 11.622], [-6.758, 2.723, 11.598], [-8.58, -9.974, 11.628], [-8.596, -6.345, 11.65], [-8.574, -2.716, 11.596], [-2.089, 0.902, 11.626], [-2.089, -2.707, 11.629], [-10.844, -8.183, 12.913], [-4.351, -8.176, 12.905], [-4.38, -4.488, 12.95], [-10.84, -11.769, 12.956], [-4.353, -0.893, 12.866], [-6.223, -13.606, 13.146], [-6.217, -9.981, 13.099], [-6.193, -6.344, 13.139], [-6.196, 0.919, 13.152], [-6.23, -2.678, 13.15], [-9.456, -9.932, 14.104], [-9.503, -6.407, 14.112], [-2.966, -6.299, 13.987], [-3.024, 0.873, 14.055], [-3.051, -2.685, 14.099], [-7.71, -8.17, 14.086], [-7.739, -4.53, 14.171], [-7.778, -0.851, 14.049], [-7.752, -11.792, 14.158], [-1.318, -0.926, 14.055], [-10.655, -4.369, 15.856], [-11.413, -0.998, 15.927], [-11.96, -7.615, 15.995], [-14.394, -4.178, 16.943], [-14.974, -11.653, 16.829], [-17.236, -8.062, 16.056], [-13.098, -15.324, 16.67], [-12.159, -5.585, 18.406], [-14.302, -1.052, 17.27], [-14.618, -8.719, 17.495], [-10.365, -9.279, 18.019], [-17.358, -13.291, 18.066], [-12.713, -12.856, 18.371], [-9.032, -1.731, 18.219], [-11.307, -3.012, 20.62], [-6.671, -3.012, 20.62], [-14.088, -6.64, 20.62], [-9.452, -6.64, 20.62], [-16.87, -10.267, 20.62], [-12.234, -10.267, 20.62], [-15.016, -13.894, 20.62], [-9.143, -4.221, 22.232], [-10.998, -0.594, 22.232], [-11.925, -7.849, 22.232], [-13.779, -4.221, 22.232], [-14.707, -11.476, 22.232], [-16.561, -7.849, 22.232], [-12.852, -15.103, 22.232], [-11.616, -5.43, 24.631], [-13.47, -1.803, 24.631], [-14.398, -9.058, 24.631], [-9.762, -9.058, 24.631], [-17.179, -12.685, 24.631], [-12.543, -12.685, 24.631], [-8.834, -1.803, 24.631], [-11.307, -3.012, 26.244], [-6.671, -3.012, 26.244], [-14.088, -6.64, 26.244], [-9.452, -6.64, 26.244], [-16.87, -10.267, 26.244], [-12.234, -10.267, 26.244], [-15.016, -13.894, 26.244]]}, "work_of_adhesion_is_capped": "The calculated work to part is larger than the metal's own work of cohesion, so the work of adhesion is the latter. The work to part is the interface's, and a margin of under about 0.1 J/m² doesn't settle which would break first.", "run_times": ["search of a film's placings with PET-MAD (122 atoms): 193 s on 16 vCPUs (AMD EPYC).", "r²SCAN+rVV10 relaxation of a slab, 5 runs (42 to 122 atoms): 36 to 705 s each on 16 vCPUs (AMD EPYC, Intel Xeon)."]}